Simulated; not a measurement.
{"formula": "Ba2CoZn4", "space_group": "I4/mmm", "property": "magnetic ordering temperature, exchange couplings and magnons", "method": {"name": "r²SCAN linear response, with a classical Monte Carlo", "program": "The DFT code and UppASD 6.0.2"}, "notes": ["The spins are turned slightly, with all the electrons free to relax, and the energy is mapped on E = −Σ J e·e over pairs of unit vectors, so a positive J favours parallel spins.", "The model leaves out anisotropy, which can hold a collinear order against a small gain.", "The Curie–Weiss temperature is much rougher than an ordering temperature, and can have the wrong sign where couplings compete.", "A coupling's neighbours are the number of such pairs that an atom of its first site has, on average.", "An element's sites are numbered as they come in the structure.", "The remaining notes are on the crystal's structure and ground state.", "r²SCAN puts the magnetic metals Cr, Fe and Co too low in energy beside many of their compounds, so one that has been made can seem unstable, most of all where that element is among its competing phases.", "r²SCAN can give a metal moments that are too large, or that the real one lacks, and can choose the wrong order."], "caution": "Some of these results are doubtful; see the notes after them.", "values": {"neel_temperature_K": null, "mean_field_temperature_K": null, "curie_weiss_temperature_K": -287, "model_keeps_the_order": false, "magnon_bandwidth_meV": null, "mean_spins_by_hirshfeld_partitioning_μB": {"Co": 1.12}, "chief_couplings": [{"pair": "Co–Co", "distance_Å": 4.76, "neighbours": 4, "spins": "opposed", "J_meV": -19.4}, {"pair": "Co–Co", "distance_Å": 6.73, "neighbours": 2, "spins": "parallel", "J_meV": -1.6}, {"pair": "Co–Co", "distance_Å": 6.73, "neighbours": 2, "spins": "parallel", "J_meV": -0.1}, {"pair": "Co–Co", "distance_Å": 9.09, "neighbours": 8, "spins": "half opposed", "J_meV": -0.8}, {"pair": "Co–Co", "distance_Å": 11.31, "neighbours": 16, "spins": "half opposed", "J_meV": 1.0}]}, "structure": {"cell": {"a": 4.759, "c": 16.882}, "sites": [["Ba", "4e", 0, 0, 0.3535], ["Co", "2a", 0, 0, 0], ["Zn", "4c", 0, 0.5, 0], ["Zn", "4e", 0, 0, 0.1337]], "relaxed_in": "r²SCAN", "starting_structure": "a calculated one from the Alexandria database"}, "ground_state": {"method": "r²SCAN", "program": "dft", "energy_above_hull_meV_per_atom": 135, "magnetic_order": "antiferromagnetic"}, "notes_on_the_results": {"notes": ["In this calculation it is a metal. The moment on Zn2 (0.14 μB) counts as induced, and not as a spin. Induced moments are by Hirshfeld's partitioning. The spins of Co are given the atoms' own moments, by Hirshfeld's partitioning, since the DFT code's figure for the moment that turns with each is much smaller, or of the other sign. The magnons depend on that choice, and are rough.", "All of one atom's couplings add up to: Co +72.7 meV. In such a sum each counts as positive where it favours this order. The model fades them out between 12 and 24 Å, and each sum is of the faded ones, though the chief couplings are given whole. In the model, parallel spins lie 73 meV per spin above this order, with the structure held.", "Cooled in UppASD, the model ends in a spiral or canted state, 0.40 meV per spin below this order. That gain is 1.1% of the cooled state's energy. In that state the Co–Co pairs at 11.31 Å that are opposed in this order have a mean cosine of 0.00, and the Co–Co pairs at 11.31 Å that are parallel in this order have a mean cosine of 0.00.", "In a classical Monte Carlo (UppASD) the cooled state orders at 133 K, against 283 K in mean field. Since that state isn't the collinear order that was calculated, neither of its temperatures is given as a value. Couplings from small turns may not hold so far from the calculated order, so they suggest only that turning some spins would lower it. Moments this small change their size as they turn, which the model leaves out, so the temperatures may be wrong by a factor of two or more.", "The response is on a k-mesh of 288 points, with a smearing of 0.1 eV.", "A metal's distant couplings converge slowly. In our test on 142 metals of up to 16 atoms, by the force theorem, a k-mesh 1.5 times as fine, with the couplings faded out by 36 Å, changed the mean-field temperature by a median 1%. It changed those stiffnesses and magnon speeds that we would give as values by a median 3%, and one in ten by over 14%, and it reversed the order's stability against small turns in 9 of the metals."]}, "run_times": {"this_property": ["r²SCAN single point (14 atoms, 36 k-points, spin-polarised, light settings): 9 s on 4 vCPUs (AMD EPYC).", "r²SCAN single point with exchange couplings (14 atoms, 288 k-points, spin-polarised): 5.3 min on 16 vCPUs (Intel Xeon).", "UppASD, classical Heisenberg Monte Carlo temperature scan with the model's ground state (2 spins and 290 couplings per cell, supercells of some thousands of spins): 5.8 min on 2 vCPUs (AMD EPYC).", "Together these used 98 vCPU-minutes."]}}